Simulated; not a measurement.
{"formula": "Sr2Ca2Mn3TiO12", "space_group": "Pm", "property": "band gap", "method": {"name": "HSE06, without phonons or spin–orbit coupling", "program": "dft", "known_error": "In our tests on 44 magnetic insulators of 3d metals, HSE06 missed the measured gap, mostly an edge of absorption, by 0.7 eV on average, and was usually too wide."}, "notes": ["Whether the gap is direct is judged in the zone of the magnetic cell, which is twice as large as the crystal's primitive cell and folds its bands.", "The remaining notes are on the crystal's structure and ground state.", "r²SCAN+U can choose the wrong magnetic order, or give one to a crystal that really has none."], "values": {"band_gap_eV": 2.1, "gap_type": "direct", "least_direct_gap_eV": 2.1, "sizes_of_the_largest_moments_within_atomic_spheres_μB": {"Mn": 2.56}}, "structure": {"cell": {"a": 7.58, "b": 7.583, "c": 7.582, "beta": 90.05}, "sites": [["Sr", "1a", 0.0003, 0, 0.0001], ["Sr", "1a", 0.5037, 0, 0.5072], ["Sr", "1b", -0.0123, 0.5, -0.0005], ["Sr", "1b", 0.4829, 0.5, 0.0015], ["Ca", "1a", 0.0154, 0, 0.5047], ["Ca", "1a", 0.4929, 0, 1.0009], ["Ca", "1b", -0.0017, 0.5, 0.5073], ["Ca", "1b", 0.4864, 0.5, 0.5083], ["Mn", "2c", 0.2457, 0.2508, 0.2558], ["Mn", "2c", 0.2452, 0.2504, 0.7515], ["Mn", "2c", 0.7457, 0.2494, 0.7514], ["Ti", "2c", 0.746, 0.2494, 0.2569], ["O", "1a", 0.2659, 0, 0.2779], ["O", "1a", 0.2555, 0, 0.7286], ["O", "1a", 0.7152, 0, 0.2214], ["O", "1a", 0.7221, 0, 0.7913], ["O", "1b", 0.2204, 0.5, 0.2335], ["O", "1b", 0.2307, 0.5, 0.7716], ["O", "1b", 0.7686, 0.5, 0.289], ["O", "1b", 0.7609, 0.5, 0.7104], ["O", "2c", 0.0003, 0.2287, 0.2379], ["O", "2c", 0.2177, 0.2741, 0.5041], ["O", "2c", 0.2743, 0.2245, 0.0026], ["O", "2c", 0.4911, 0.2768, 0.2803], ["O", "2c", 0.495, 0.2689, 0.7249], ["O", "2c", 0.7289, 0.279, -0.0016], ["O", "2c", 0.7723, 0.2107, 0.5083], ["O", "2c", 0.9967, 0.2373, 0.7716]], "relaxed_in": "r²SCAN+U (U = 1.7 eV on Mn and 1.4 eV on Ti)", "starting_structure": "a calculated one from the Materials Project"}, "ground_state": {"method": "r²SCAN+U", "program": "dft", "energy_above_hull_meV_per_atom": 34, "band_gap_eV": 1.07, "magnetic_order": "antiferromagnetic"}, "run_times": {"this_property": ["HSE06 single point with band energies (80 atoms, 9 k-points, bands at 1 k-point, spin-polarised): 2.7 min on 32 vCPUs (Intel Xeon)."]}}